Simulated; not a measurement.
{"formula": "Sr6Te3SeS2", "space_group": "C2/m", "property": "relaxed structure and formation energy", "method": {"name": "r²SCAN+rVV10", "program": "dft", "known_error": "On compounds with a large volume per atom in our tests, it missed measured formation enthalpies by 0.06 eV per atom and volumes by 1.7% on average. Its competing phases and elements may have used one too. Put on one zero, their energies agreed within 0.13 meV per atom in nine of ten, but about one magnetic run in fifty ended in another state."}, "notes": ["A learned potential took the relaxation's first steps, and DFT finished it. No distortion of lower symmetry was looked for, except any that an order of spins or orbitals brings, so the crystal may be unstable against one.", "The values with spin–orbit coupling rest on a further run, with no atom moved. All the others leave it out.", "The hull is built from a list of measured and predicted phases of these elements, in the same method. Most of those were relaxed by a learned potential and then loosely by DFT, which in a few left the potential's cell as it was.", "A label such as Sr1 counts that element's sites, in the structure's order.", "Our list of phases has no other structure of this formula, so none was compared.", "The gap in r²SCAN+rVV10 is typically 20 to 30% too narrow, by our tests.", "With spin–orbit coupling a gap in r²SCAN+rVV10 is usually too narrow, so it needn't be nearer the real one than the gap without."], "values": {"formation_energy_eV_per_atom": -2.212, "energy_above_hull_meV_per_atom": 35, "cohesive_energy_eV_per_atom": 4.55, "band_gap_eV": 2.03, "gap_is_direct": false, "least_direct_gap_eV": 2.59, "density_g_per_cm3": 4.49, "volume_Å3_per_atom": 32.42, "magnetic_order": "none", "formation_energy_with_spin_orbit_eV_per_atom": -2.208, "band_gap_with_spin_orbit_eV": 1.79, "least_direct_gap_with_spin_orbit_eV": 2.51, "dimensions_of_bonding": 3, "is_polar": false, "nearest_neighbours_Å": {"Sr–S": 3.08, "Sr–Se": 3.14, "Sr–Te": 3.25}, "neighbours": {"Sr1": "2 S at 3.08 Å, 1 Se at 3.14 Å and 3 Te (1 at 3.25 and 2 at 3.29 Å) [SrS₂SeTe₃ octahedron, angles 85 to 94°]", "Sr2": "2 S at 3.08 and 3.09 Å, 1 Se at 3.14 Å and 3 Te (1 at 3.26 and 2 at 3.30 Å) [SrS₂SeTe₃ octahedron, angles 86 to 94°]", "Te1": "6 Sr (2 at 3.25 and 4 at 3.30 Å)", "Te2": "6 Sr (2 at 3.26, 2 at 3.29 and 2 at 3.30 Å)", "Se": "6 Sr at 3.14 Å", "S": "6 Sr (4 at 3.08 and 2 at 3.09 Å)"}, "lowest_mixture_of_other_formulas": [{"formula": "SrTe", "space_group": "Fm-3m", "share_of_atoms": 0.5, "formation_energy_eV_per_atom": -2.04, "structure_is_from": "the Materials Project"}, {"formula": "SrS", "space_group": "Fm-3m", "share_of_atoms": 0.333, "formation_energy_eV_per_atom": -2.489, "structure_is_from": "the Materials Project"}, {"formula": "SrSe", "space_group": "Fm-3m", "share_of_atoms": 0.167, "formation_energy_eV_per_atom": -2.388, "structure_is_from": "the Materials Project"}], "energy_above_that_mixture_meV_per_atom": 35}, "structure": {"cell": {"a": 7.793, "b": 13.497, "c": 7.841, "beta": 109.35}, "sites": [["Sr", "4i", 0.2371, 0, 0.7283], ["Sr", "8j", 0.246, 0.3304, 0.7295], ["Te", "2a", 0, 0, 0], ["Te", "4g", 0, 0.3351, 0], ["Se", "2d", 0, 0.5, 0.5], ["S", "4h", 0, 0.1668, 0.5]], "relaxed_in": "r²SCAN+rVV10", "before_relaxation": {"source": "a calculated one from the Alexandria database", "space_group": "C2/m", "cell": {"a": 7.857, "b": 13.608, "c": 7.913, "beta": 109.33}, "sites": [["Sr", "4i", 0.2368, 0, 0.7284], ["Sr", "8j", 0.2462, 0.3303, 0.7295], ["Te", "2a", 0, 0, 0], ["Te", "4g", 0, 0.335, 0], ["Se", "2d", 0, 0.5, 0.5], ["S", "4h", 0, 0.1668, 0.5]]}}, "notes_on_the_results": {"notes": ["Through its 3 Te, 1 Se and 2 S, each Sr shares edges with 12 Sr, and corners with 6 Sr (Sr–S/Se/Te–Sr 178 to 180°).", "The formation energy is relative to fcc Sr (ferromagnetic in r²SCAN+rVV10, unlike the real metal; the moments lower that metal by about 8 meV per Sr atom), trigonal Te, trigonal Se and orthorhombic S₈.", "No moments survive from a start with parallel spins.", "The band gap is indirect, from Γ to the zone-boundary point k = (0.5, 0.5, −0.5). The least direct gap lies at a point near k = (0, 0.84, 0). Here k is in the reciprocal axes of the conventional cell."]}, "run_times": {"relaxation_and_ground_state": ["The learned potential PET-MAD, first guess at the structure, which DFT may not use (12 atoms): 12 s on 4 vCPUs (AMD EPYC).", "r²SCAN+rVV10 single point, 2 runs (12 atoms, 3×3×3 k-mesh): 14 s and 27 s (spin-polarised) on 4 vCPUs (AMD EPYC).", "r²SCAN+rVV10 single point (12 atoms, 96 k-points): 10 s on 16 vCPUs (AMD EPYC).", "r²SCAN+rVV10 relaxation (12 atoms, 3×3×3 k-mesh, 5 steps): 9 s on 16 vCPUs (AMD EPYC).", "r²SCAN+rVV10 single point with band energies, 3 runs (12 atoms, 3×3×3 k-mesh): from 9 s (bands at 53 k-points) to 12 s (bands at 80 k-points) on 16 vCPUs (AMD EPYC), summing to 32 s.", "r²SCAN+rVV10 single point with band energies (12 atoms, 3×3×3 k-mesh, bands at 15 k-points): 23 s on 4 vCPUs (AMD EPYC).", "r²SCAN+rVV10+SOC single point with band energies, 2 runs (12 atoms, 3×3×3 k-mesh): 15 s (with a search for the band edges over many further k-points) and 16 s (bands at 12 k-points) on 16 vCPUs (AMD EPYC).", "Together these used 27 vCPU-minutes."]}}